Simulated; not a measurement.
{"formula": "PuH3", "space_group": "P6_3/mmc", "property": "surface energy and band edges", "of": {"face": "(1 0 -1 1)", "termination": "H, with 2 H at 0.50 Å beneath it as cut"}, "method": {"name": "r²SCAN on a slab, with HSE06 for the band edges that are marked so", "program": "dft", "known_error": "Magnets with a gap are untested, and on ten faces of other crystals ionisation energies were on average 0.8 eV too low in r²SCAN and 0.4 eV off in HSE06, and up to 1.7 and 1.1 too low."}, "notes": ["The slab was started in the crystal's magnetic order, and no other was tried at the face.", "Its f electrons can settle in other orbitals than the crystal's, which isn't checked directly. In our tests that moved a metal's surface energy by about 0.1 J/m², and made an oxide's far too high.", "The moments are sizes, for each element's outermost atoms, however deep those lie. Each is within a sphere whose radius is about 0.4 of its atom's shortest bond, so a change in that bond at the face changes the value by that alone.", "The slab's atoms weren't shaken in DFT, so any distortion that orders the orbitals at the face may have been missed. In our tests with a U on six faces whose ions have a choice of orbitals, shaking lowered two surface energies, by 12 and 23%.", "The slab is bare and stoichiometric. A learned potential (PET-OMat) chose its cut and starting positions, from which r²SCAN relaxed it, with its middle held. A reconstruction may have been missed.", "The remaining notes are on the crystal's structure and ground state.", "A partly filled 5f shell has several states in r²SCAN, and a calculation can end in one that is up to 0.1 eV per atom above the lowest, with another gap and another ranking of the magnetic orders.", "r²SCAN puts the filled 5f levels of plutonium too high and the empty ones too low, so the real gap may be much wider than r²SCAN's.", "With spin–orbit coupling a gap in r²SCAN is usually too narrow, so it needn't be nearer the real one than the gap without.", "r²SCAN can choose the wrong magnetic order, or give one to a crystal that really has none."], "caution": "Some of these results are doubtful; see the notes after them.", "values": {"surface_energy_J_per_m2": 1.14, "ionisation_energy_eV": 3.96, "electron_affinity_eV": 3.79, "ionisation_energy_hse06_eV": 5.1, "electron_affinity_hse06_eV": 4.02, "gap_at_face_eV": 0.17, "tensile_surface_stress_averaged_over_directions_N_per_m": 1.2, "outer_atoms_move_out_from_slab_middle_A": {"H": -0.23}, "moment_within_spheres_of_topmost_atoms_μB": {"Pu": 4.19}, "their_moment_within_spheres_in_the_crystal_μB": {"Pu": 4.12}}, "structure": {"cell": {"a": 3.752, "c": 6.714}, "sites": [["Pu", "2c", "1/3", "2/3", 0.25], ["H", "2b", 0, 0, 0.25], ["H", "4f", "1/3", "2/3", 0.5922]], "relaxed_in": "r²SCAN", "starting_structure": "a calculated one from the Materials Project", "slab": {"atoms": 48, "thickness_A": 17.5, "surface_cell": {"a": 3.75, "b": 7.69, "gamma": 75.9}}}, "ground_state": {"method": "r²SCAN", "program": "dft", "energy_above_hull_meV_per_atom": 0, "magnetic_order": "antiferromagnetic"}, "notes_on_the_results": {"notes": ["The cut breaks 28.6 Pu–H (2.17 to 2.41 Å) bonds per nm², besides 7.1 H–H (2.12 Å) contacts, for the two new faces together.", "The values leave out spin–orbit coupling, which takes the crystal's gap from 0.17 to 0.00 eV, and can move both band edges. If it inverts the bands, the real face may have states that cross the gap.", "The remaining notes are on the crystal's structure and ground state.", "The ground state's moments on plutonium are the spins alone, without the orbital moments that spin–orbit coupling brings. The real moments on plutonium, and their order, may be quite different, or they may vanish."]}, "run_times": {"this_property": ["The learned potential PET-OMat, first guess at the structure, which DFT may not use (8 atoms): 8 s on 4 vCPUs (Intel Xeon).", "The learned potential PET-OMat, screening and relaxations of candidate slabs, 3 runs (at most 96 atoms): from 89 s (1 face) to 4.9 min (12 faces) on 16 vCPUs (AMD EPYC), summing to 8.7 min.", "r²SCAN relaxation in a fixed cell, 6 runs (spin-polarised, cell with vacuum): from 26 s (16 atoms, 36 k-points, 4 steps) to 5.0 min (32 atoms, 18 k-points, 7 steps) on 16 vCPUs, summing to 18 min.", "r²SCAN single point, 6 runs (spin-polarised): from 22 s (8 atoms, 384 k-points) to 3.6 min (32 atoms, 15 k-points, cell with vacuum) on 4 vCPUs, summing to 7.6 min.", "r²SCAN single point, 6 runs (spin-polarised, cell with vacuum): from 27 s (24 atoms, 64 k-points) to 4.9 min (48 atoms, 32 k-points) on 16 vCPUs, summing to 13 min.", "r²SCAN single point with band energies, 3 runs (spin-polarised, cell with vacuum): from 35 s (24 atoms, 64 k-points, bands at 16 k-points) to 5.5 min (48 atoms, 32 k-points, bands at 35 k-points) on 16 vCPUs (AMD EPYC), summing to 9.1 min.", "r²SCAN single point with band energies, 2 runs (8 atoms, bands at 1 k-point, spin-polarised): 8 s (108 k-points) and 12 s (320 k-points) on 4 vCPUs (AMD EPYC).", "HSE06 single point, 5 runs (spin-polarised): from 16 s (8 atoms, 108 k-points) to 20 min (32 atoms, 15 k-points, cell with vacuum) on 16 vCPUs (AMD EPYC), summing to 42 min.", "PBEsol+U single point, 2 runs (8 atoms, 48 k-points, spin-polarised): 2 to 4 s each on 4 vCPUs (AMD EPYC).", "PBEsol+U search for the lowest filling of the orbitals (8 atoms, 48 k-points, spin-polarised, light settings): 3 s on 4 vCPUs (AMD EPYC).", "Together these used 25 vCPU-hours.", "These runs were for 3 cuts of its faces together."]}}